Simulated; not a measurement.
{"formula": "NbCr4Sn", "space_group": "F-43m", "property": "electric field gradients and quadrupole couplings", "method": {"name": "r²SCAN", "program": "dft", "known_error": "In our tests on 74 crystals, 83 quadrupole couplings of various elements lay typically 10% from the measured ones, and within 25% four times in five, though small ones can be far off."}, "notes": ["The gradients are for atoms at rest. Vzz is the tensor's principal value of largest size. A coupling is the size of eQVzz/h, for the isotope's tabulated quadrupole moment Q (Stone, IAEA, INDC(NDS)-0833, 2021).", "Spin–orbit coupling is left out, which can move the gradients at and beside Sn. In our tests it moved some heavy elements' by next to nothing, and Bi's in Bi₂Se₃ by over half.", "The remaining notes are on the crystal's structure and ground state.", "r²SCAN puts the magnetic metals Cr, Fe and Co too low in energy beside many of their compounds, so one that has been made can seem unstable, most of all where that element is among its competing phases."], "structure": {"cell": {"a": 6.921}, "sites": [["Nb", "4a", 0, 0, 0], ["Cr", "16e", 0.6251, 0.6251, 0.6251], ["Sn", "4c", 0.25, 0.25, 0.25]], "relaxed_in": "r²SCAN", "starting_structure": "a calculated one from the Alexandria database"}, "values": {"sites": {"Nb": {"Vzz_1e21_V_per_m2": 0.0}, "Cr": {"Vzz_1e21_V_per_m2": -5.36, "asymmetry": 0.0, "Vzz_axis": "along ⟨111⟩", "isotope": "53Cr", "quadrupole_coupling_size_MHz": 19.4, "highest_NQR_line_MHz": 9.72}, "Sn": {"Vzz_1e21_V_per_m2": 0.0}}}, "ground_state": {"method": "r²SCAN", "program": "dft", "energy_above_hull_meV_per_atom": 272, "magnetic_order": "none"}, "notes_on_the_results": {"notes": ["Among the atoms of Cr, Vzz lies along 4 different directions.", "By Löwdin's projections, Cr's d orbitals hold 5.26 electrons, and dxy + dx²−y² − (dxz + dyz)/2 − dz² is −0.08, with z along the axis of Vzz. These counts move charge from anions to cations, so they compare only between sites with like neighbours, and to about 0.03 electron. A positive imbalance makes Vzz more positive, but uneven p orbitals, which aren't counted, often outweigh it."]}, "run_times": {"this_property": ["r²SCAN single point with electric field gradients, 2 runs (6 atoms): 24 s (13×13×13 k-mesh) and 38 s (17×17×17 k-mesh) on 4 vCPUs (Intel Xeon).", "r²SCAN single point (6 atoms, 10×10×10 k-mesh): 26 s on 4 vCPUs (Intel Xeon).", "Together these used 5.9 vCPU-minutes."]}}